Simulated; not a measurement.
{"formula": "WAlB4", "space_group": "Immm", "property": "plasma frequency and Fermi velocity", "method": {"name": "r²SCAN", "program": "The DFT code and BoltzTraP2 26.3.1", "known_error": "In our tests on 28 metals, its plasma frequencies missed the measured ones by 13% in the median and were mostly too high, most of all in the magnets Fe and FeSn, at 1.7 and 2.6 times the measured."}, "notes": ["BoltzTraP2 interpolated the bands from 1976 irreducible k-points. The sums over the Fermi surface are at 300 K, without spin–orbit coupling. The plasma frequency is Drude's, unscreened. All electrons are taken to have one mean free path λ, which isn't calculated. Correlations that make electrons heavier are left out."], "structure": {"cell": {"a": 2.961, "b": 5.14, "c": 6.747}, "sites": [["W", "2a", 0, 0, 0], ["Al", "2c", 0.5, 0.5, 0], ["B", "8l", 0, 0.3359, 0.2436]], "relaxed_in": "r²SCAN", "starting_structure": "a calculated one from the Open Quantum Materials Database"}, "values": {"plasma_frequency_eV": 5.94, "rms_fermi_velocity_1e5_m_per_s": 6.02, "resistivity_times_mean_free_path_1e-16_ohm_m2": 9.41, "lowest_plasma_frequency_eV": 5.1, "highest_plasma_frequency_eV": 6.71, "resistivity_times_mean_free_path_along_best_axis_1e-16_ohm_m2": 8.03, "resistivity_times_mean_free_path_along_worst_axis_1e-16_ohm_m2": 11.5}, "ground_state": {"method": "r²SCAN", "program": "dft", "energy_above_hull_meV_per_atom": 113, "magnetic_order": "none"}, "notes_on_the_results": {"notes": ["The plasma frequency is 6.71 eV along c, 5.90 along b and 5.10 along a, with a root mean square of 5.94. On their own k-mesh, these sums have 0.32 states per eV and atom at the Fermi level.", "The resistivity times λ is 8.03 × 10⁻¹⁶ Ω m² along c, 9.30 along b and 11.5 along a, with a harmonic mean of 9.41."]}, "run_times": {"this_property": ["r²SCAN single point with band energies, 3 runs (6 atoms, 864 k-points): from 11 s (bands at 244 k-points) to 16 s (bands at 320 k-points) on 4 vCPUs (Intel Xeon), summing to 42 s.", "r²SCAN single point with band energies, 2 runs (6 atoms, 864 k-points): 7 s (bands at 645 k-points) and 13 s (bands at 1,976 k-points) on 16 vCPUs (Intel Xeon).", "BoltzTraP2, band interpolation and Boltzmann transport, 3 runs (6 atoms, 3 bands): from 7 s (645 irreducible k-points) to 29 s (1,976 irreducible k-points) on 4 vCPUs (AMD EPYC), summing to 44 s.", "Together these used 11 vCPU-minutes."]}}